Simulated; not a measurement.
{"formula": "ZrMn4B2", "space_group": "Cmmm", "property": "magnetocrystalline anisotropy and orbital moments", "method": {"name": "r²SCAN with spin–orbit coupling, in the projected form, by second variation, summed by tetrahedra", "program": "dft", "known_error": "On 20 ferromagnetic metals in our tests, given their measured structures and orders, it had the measured easy direction for 16 and the anisotropy constant within a factor of two for 10, but another order can reverse its sign. r²SCAN has no unique form for spins that can tilt. On 60 random magnets with small cells, in the DFT code but with smearing, older PAW data and coarser k-meshes, the spin–orbit part in its multicollinear form, which we trust less, differed from the projected form's by a median of 21%, and had the other sign for 6. In the projected form, second variation came within 10% of self-consistent runs for 56 of the 58 of those that had both."}, "notes": ["The anisotropy is for 0 K, and includes the dipolar energy. We haven't tested the orbital moments against measurements.", "The remaining notes are on the crystal's structure and ground state.", "r²SCAN can give a metal moments that are too large, or that the real one lacks, and can choose the wrong order."], "structure": {"cell": {"a": 3.403, "b": 13.27, "c": 3.609}, "sites": [["Zr", "2a", 0, 0, 0], ["Mn", "4i", 0, 0.326, 0], ["Mn", "4j", 0, 0.1761, 0.5], ["B", "4j", 0, 0.4325, 0.5]], "relaxed_in": "r²SCAN", "starting_structure": "a calculated one from the Alexandria database"}, "values": {"anisotropy_constant_MJ_per_m3": 0.13, "anisotropy_energy_meV_per_magnetic_atom": 0.017, "easy_axis": "c", "hard_axis": "a", "direction_is_clear_of_the_k_point_error": true, "orbital_moments_μB": {"spins along c": {"Mn1": 0.007, "Mn2": 0.014}, "spins along b": {"Mn1": 0.008, "Mn2": 0.007}}}, "ground_state": {"method": "r²SCAN", "program": "dft", "energy_above_hull_meV_per_atom": 103, "magnetic_order": "antiferromagnetic"}, "notes_on_the_results": {"notes": ["In the calculated order, spins are opposed in all of the Mn1–Mn2 pairs at 2.48 Å and in none of the Mn2–Mn2 pairs at 2.60 Å. An element's sites are numbered as they come in the structure. The real crystal's pattern can be another.", "Spin–orbit coupling is added to the collinear state by second variation. In r²SCAN the spin moments within atomic spheres are Mn1 ±2.96, Mn2 ±2.37 μB.", "The easiest direction is c. Spins along b cost 0.0167 meV per magnetic atom more, and along a, the hardest, 0.0939. The barrier between the first two is K = 0.131 MJ/m³, to within about 0.015 from the k-points and how they are summed.", "In meV per magnetic atom, the energy along b less that along c is made of +0.103 from spin–orbit coupling in second variation with smearing, −0.001 from removing the smearing and −0.086 from the dipolar fields between the atoms (without a sample's shape). Half the change in each element's spin–orbit energy is Zr −0.023, Mn +0.126, B +0.000. That splits what two elements cause together equally between them, and would add up to the first part if second order were exact.", "Orbital moments are means over a site's atoms, projected on orthogonalised (Löwdin) atomic orbitals, in second variation, and positive where parallel to the atom's spin.", "The dipolar part is summed over the spin density of the run without spin–orbit coupling. It leaves out each atom's field on itself, taking an atom to be all the points that lie nearest to it. With touching spheres as the atoms, it would be −0.087 meV per magnetic atom, in place of −0.086.", "In its projected form, r²SCAN sees the spin density only along the direction that is being tested, so a tilt of the spins away from that direction has no exchange field.", "The finest k-mesh has 2,640 points. The directions' energies are summed on it by tetrahedra, which have no smearing but converge more slowly with the k-mesh. The density, the spin and orbital moments and the elements' shares have a Gaussian smearing of 0.1 eV. The PAW data and the cutoff, of 528 eV, are the defaults of the DFT code."]}, "run_times": {"this_property": ["r²SCAN single point (14 atoms, 330 k-points, spin-polarised): 28 s on 8 vCPUs (Intel Xeon).", "NumPy and SciPy, dipolar sum over the spin density: 5 s on 8 vCPUs (Intel Xeon).", "r²SCAN single point with force-theorem magnetic anisotropy, continued from the converged state (14 atoms, 330 k-points, 2,640-point k-mesh for the non-self-consistent bands, spin-polarised): 5.1 min on 8 vCPUs (Intel Xeon).", "Together these used 45 vCPU-minutes."]}}